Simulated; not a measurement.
{"property": "how strain changes a hop's barrier", "host": "bixbyite Sc2O3", "formula": "Sc2O3", "defect": "Ti on a site of Sc paired with a vacancy of Sc", "symbol": "Ti_Sc–v_Sc", "method": "Plane-wave PAW DFT, in a supercell of 160 sites with one k-point away from Γ, Gaussian smearing of 0.01 eV and no symmetry, at 0 K and without vibrations, dispersion or spin–orbit coupling. The starts are the lowest form and the highest saddle of the lowest path for long-range travel that a search with elastic bands had found in r²SCAN, without strain and with an older build. That path keeps the vacancy within 4.8 Å of the guest. r²SCAN relaxed the atoms to 0.005 eV/Å without strain, and to 0.01 at each strain of the series. The saddle, to twice those forces, came from a minimum-mode search that tested its curvature and order once but not its ends, and was mostly followed by relaxations across that mode and our own Newton steps along it. HSE06 and PBEsol each moved the atoms again, without strain. Each method has its own lattice and elastic constants, and its cutoff's middle is 570 eV in r²SCAN, 510 eV in HSE06 and 510 eV in PBEsol. Each relaxed cell was searched for lower electronic states. A strained one starts from the unstrained structure and magnetic order, so another form may come lower under strain. Dipoles come from the stress less the perfect supercell's, averaged over the defect's own symmetry. Charged formation energies have Kumagai and Oba's correction, with r²SCAN's static permittivity and its slope in the strain. Their dipoles take the band edge's own slope, in place of the program's estimated offset. A barrier is a plain difference of energies.", "known_error": "This kind missed its check against measurements. The main methods missed five measured migration volumes, all small, by 93% of their mean size on average. Only one was in a host with a gap, germanium, where r²SCAN has the right sign but over twice the size. No saddle's anisotropy was checked. A migration volume can depend on the supercell's size, mostly in oxides and Ge. In r²SCAN a larger supercell changed 13 of 77 migration volumes by over 10% and 0.5 Å³, with a median of 19% among those. Ten of them were among the 32 in oxides, and two among the five in Ge.", "definitions": "Strain and stress are positive in tension. The conventional cell's a lies along x and its b in the plane of x and y, and tensors are listed as xx, yy, zz, yz, xz and xy. The elastic dipole is minus the formation energy's slope in the strain, with the atoms' chemical potentials fixed. The relaxation volume is that energy's slope in the pressure, where 1 Å³ is 6.24 meV/GPa. It's the crystal's change of volume at a fixed number of sites. An atom's listed neighbours are only its nearest, and may leave out bonds that are over about a tenth longer. So these volumes and the series leave out the new site that a vacancy's atom may take elsewhere, which its formation volume and enthalpy would include. A charged defect's values depend on where its electrons go, and have the Fermi level tied to the valence band's top unless they name the conduction band. Where a strain splits either edge, dipoles and slopes take its mean. The barrier is the saddle's energy over the lowest form's, which needn't lie beside it, and leaves out the defect's formation. The migration dipole is the saddle's less the mean over the lowest form's orientations, and a positive migration volume means that pressure raises the barrier. Under biaxial strain the crystal is a film on the named plane with a free face, and under uniaxial stress a bar along the named direction with free sides, both by linear elasticity. Slopes are for the printed orientation under each equivalent plane or direction. The series takes at each sign the one that lowers the energy most, as if the defect could turn, and does so for the form and the saddle separately, so it gives the easiest copy of this hop, which needn't be enough for long-range travel. The barrier's slopes hold only while a strain splits the lowest form's orientations by less than kT.", "notes": ["Another saddle on the path lay within 0.15 eV of this one, and could become the highest under strain.", "This charge needn't be the stable one at a given Fermi level.", "The series changes the barrier by more than the margin at which the search met another form. No such rival was strained, so at the larger strains this needn't be the barrier to travel."], "host_crystal": {"space_group": "Ia-3", "a_b_c_Å": {"r²SCAN": [9.834, 9.834, 9.834], "HSE06": [9.825, 9.825, 9.825], "PBEsol": [9.788, 9.788, 9.788]}, "volume_per_atom_Å3": {"r²SCAN": 11.89, "HSE06": 11.85, "PBEsol": 11.72}, "bulk_modulus_GPa": {"r²SCAN": 182, "HSE06": 182, "PBEsol": 179}, "elastic_constants_in_r²SCAN_GPa": {"C11": 288, "C12": 129, "C44": 93}, "band_gap_eV": {"r²SCAN": 4.44, "HSE06": 5.71, "PBEsol": 3.86}, "gap_under_pressure_meV_per_GPa": {"r²SCAN": 8.3, "HSE06": 8.1, "PBEsol": 6.1}}, "lowest_form": {"charge": -2, "net_spin_μB": 0, "structure_in_r²SCAN": {"point_group_within_0.1_Å": "1", "in_words": "One Ti has 6 O at 1.82 to 2.16 Å, and lies on a site of Sc, which in the perfect crystal has 6 neighbours at a mean 2.12 Å. A site of Sc, which in the perfect crystal has 6 neighbours at a mean 2.12 Å, is empty, with 6 O at 2.32 to 2.45 Å from its middle. The host's other largest moves are O by 0.40 Å.", "nearest_atoms_Å": ["Ti 1.19 0.01 -1.05", "O 0.02 -1.32 -0.64", "O 0.26 1.39 -0.10", "O 0.25 0.83 -2.57", "O 2.31 -0.87 -2.52", "O 2.80 1.24 -0.38", "O 2.44 -1.33 0.11", "O -2.74 1.09 -0.34", "O 0.37 -1.12 2.44", "O -2.32 1.39 2.62", "O -2.60 -1.59 2.17"]}, "Bader_charges_and_volumes_in_r²SCAN": "Ti +2.31 e and 7.4 Å³; the perfect host's O -1.40 e and 14.1 Å³; the perfect host's Sc +2.10 e and 8.6 Å³", "elastic_dipole_eV": {"r²SCAN": [3.3, 0.6, 2.4, 2.2, 1.8, 3.8], "HSE06": [3.9, 1.0, 3.0, 2.2, 1.8, 3.9], "PBEsol": [3.2, 0.7, 2.4, 2.0, 1.7, 3.5]}, "relaxation_volume_Å3": {"r²SCAN": 1.8, "HSE06": 2.3, "PBEsol": 1.9}, "relaxation_volume_with_the_Fermi_level_at_the_conduction_band_Å3": {"r²SCAN": -0.8, "HSE06": -0.3, "PBEsol": -0.1}}, "saddle": {"charge": -2, "net_spin_μB": 0, "structure_in_r²SCAN": {"point_group_within_0.1_Å": "1", "in_words": "One Ti lies between the sites, with 4 O at 1.75 to 2.00 Å. A site of Sc, which in the perfect crystal has 6 neighbours at a mean 2.12 Å, is empty, with 1 O at 1.94 Å, 1 O at 2.17 Å and 4 O at 2.37 to 2.43 Å from its middle. A site of Sc, which in the perfect crystal has 6 neighbours at a mean 2.12 Å, is empty, with 1 O at 1.89 Å and 5 O at 2.08 to 2.37 Å from its middle. The host's other largest moves are O by 0.57 Å, O by 0.50 Å, O by 0.33 Å and O by 0.31 Å.", "nearest_atoms_Å": ["Ti -0.29 0.39 0.12", "O 1.29 -0.35 0.07", "O -0.89 -0.25 1.75", "O -1.23 2.01 -0.36", "O -0.99 -0.08 -1.69", "O 1.47 2.28 -0.03", "O -1.39 2.48 2.44", "O -0.97 -3.02 -2.83", "O -1.42 -2.72 0.09", "O 1.55 2.04 2.89", "O 1.57 -3.19 -0.15", "O 1.77 -0.46 -2.69"]}, "Bader_charges_and_volumes_in_r²SCAN": "Ti +2.24 e and 8.4 Å³", "elastic_dipole_eV": {"r²SCAN": [14.2, 12.9, -2.3, 2.3, -3.4, -4.8], "HSE06": [15.8, 14.9, -1.2, 2.6, -3.4, -4.2], "PBEsol": [13.6, 12.0, -2.0, 2.0, -3.2, -4.6]}, "relaxation_volume_Å3": {"r²SCAN": 7.3, "HSE06": 8.6, "PBEsol": 7.0}, "relaxation_volume_with_the_Fermi_level_at_the_conduction_band_Å3": {"r²SCAN": 4.6, "HSE06": 6.0, "PBEsol": 5.1}}, "hop": {"largest_moves_between_its_ends": "Ti by (0.8, 1.5, 1.2) Å", "barrier_eV": {"r²SCAN": 2.9, "HSE06": 2.94, "PBEsol": 2.79}, "migration_dipole_eV": {"r²SCAN": [12.1, 10.8, -4.4, 2.3, -3.4, -4.8], "HSE06": [13.2, 12.3, -3.8, 2.6, -3.4, -4.2], "PBEsol": [11.5, 9.9, -4.1, 2.0, -3.2, -4.6]}, "migration_volume_Å3": {"r²SCAN": 5.4, "HSE06": 6.4, "PBEsol": 5.2}, "slopes_of_the_barrier": {"meV_per_%_of_biaxial_strain": {"(0 0 1)": {"r²SCAN": -268, "HSE06": -288, "PBEsol": -251}, "(0 1 0)": {"r²SCAN": 20, "HSE06": 13, "PBEsol": 17}, "(1 0 0)": {"r²SCAN": 45, "HSE06": 30, "PBEsol": 47}}, "meV_per_%_of_strain_under_uniaxial_stress": {"[1 1 0]": {"r²SCAN": -43, "HSE06": -57, "PBEsol": -38}, "[1 -1 0]": {"r²SCAN": -161, "HSE06": -162, "PBEsol": -152}, "[1 0 -1]": {"r²SCAN": -35, "HSE06": -38, "PBEsol": -34}, "[1 0 1]": {"r²SCAN": 50, "HSE06": 48, "PBEsol": 47}, "[0 1 -1]": {"r²SCAN": 45, "HSE06": 44, "PBEsol": 43}, "[0 1 1]": {"r²SCAN": -11, "HSE06": -21, "PBEsol": -7}}}, "classical_rates_with_an_assumed_prefactor_of_1e13_per_s": {"at_400_°C": {"log10_of_hops_per_s": {"r²SCAN": -8.7, "HSE06": -9.0, "PBEsol": -7.9}, "factor_at_1_GPa_of_pressure": {"r²SCAN": 0.56, "HSE06": 0.5, "PBEsol": 0.57}, "range_of_the_methods_in_decades": 1.1}}}, "agreement_of_the_methods": "Each of the defect's volumes and slopes has 3 methods. Of the 14 that aren't close to zero, they agree on every sign, and their range is a median 19% of the largest size.", "series_in_r²SCAN": {"hydrostatic_pressure": {"volume_change_%": [-1.5, 0.0, 1.5], "pressure_GPa": [2.83, 0.0, -2.64], "lowest_form": {"mean_distance_from_Ti_to_its_3_nearest_O_Å": [1.899, 1.903, 1.907], "mean_distance_from_an_empty_site_of_Sc_to_its_neighbours_Å": [2.351, 2.379, 2.407]}, "saddle": {"mean_distance_from_Ti_to_its_3_nearest_O_Å": [1.839, 1.843, 1.848], "mean_distance_from_an_empty_site_of_Sc_to_its_neighbours_Å": [2.213, 2.236, 2.258]}, "barrier_eV": [2.988, 2.904, 2.803]}, "biaxial_strain_on_(0 0 1)_unless_another_is_named": {"strain_%": [-2.0, -1.0, 0.0, 1.0, 2.0], "stress_GPa": [-6.42, -3.11, 0.0, 2.92, 5.64], "volume_change_per_unit_strain": 1.1, "lowest_form": {"plane": ["(1 0 0)", "(1 0 0)", null, "(0 1 0)", "(0 1 0)"], "mean_distance_from_Ti_to_its_3_nearest_O_Å": [1.895, 1.899, 1.903, 1.906, 1.909], "mean_distance_from_an_empty_site_of_Sc_to_its_neighbours_Å": [2.343, 2.361, 2.379, 2.403, 2.428]}, "saddle": {"plane": ["(1 0 0)", "(1 0 0)", null, "(0 0 1)", "(0 0 1)"], "mean_distance_from_Ti_to_its_3_nearest_O_Å": [1.84, 1.841, 1.843, 1.851, 1.857], "mean_distance_from_an_empty_site_of_Sc_to_its_neighbours_Å": [2.201, 2.218, 2.236, 2.256, 2.276]}, "barrier_eV": [2.83, 2.874, 2.904, 2.649, 2.374]}, "uniaxial_stress_along_[1 1 0]_unless_another_is_named": {"strain_%": [-1.0, 0.0, 1.0], "stress_GPa": [-2.34, 0.0, 2.25], "volume_change_per_unit_strain": 0.42, "lowest_form": {"direction": ["[1 -1 0]", null, "[1 1 0]"], "mean_distance_from_Ti_to_its_3_nearest_O_Å": [1.903, 1.903, 1.904], "mean_distance_from_an_empty_site_of_Sc_to_its_neighbours_Å": [2.373, 2.379, 2.388]}, "saddle": {"direction": ["[1 0 1]", null, "[1 -1 0]"], "mean_distance_from_Ti_to_its_3_nearest_O_Å": [1.845, 1.843, 1.844], "mean_distance_from_an_empty_site_of_Sc_to_its_neighbours_Å": [2.232, 2.236, 2.242]}, "barrier_eV": [2.9, 2.904, 2.79]}}, "run_times": ["r²SCAN relaxation and search for lower states of the perfect supercell, in the DFT code (160 atoms): 311 s on 8 vCPUs (AMD EPYC).", "r²SCAN relaxation and search for lower states, in the DFT code (159 atoms): 658 s on 8 vCPUs (Intel Xeon).", "r²SCAN relaxations and searches for lower states under strain of the perfect supercell, in the DFT code, 7 runs (160 atoms): 551 to 1,122 s each on 8 vCPUs (AMD EPYC).", "r²SCAN relaxations and searches for lower states under strain, in the DFT code (159 atoms): 3,150 s on 8 vCPUs (AMD EPYC 9755).", "r²SCAN saddle search and search for lower states, in the DFT code (159 atoms): 801 s on 8 vCPUs (AMD EPYC).", "r²SCAN saddle searches and searches for lower states under strain, in the DFT code (159 atoms): 3,824 s on 8 vCPUs (Intel Xeon).", "HSE06 relaxation and search for lower states of the perfect supercell, in the DFT code (160 atoms): 33 s on one H200.", "HSE06 relaxation and search for lower states, in the DFT code (159 atoms): 45 s on one H100.", "HSE06 saddle search and search for lower states, in the DFT code (159 atoms): 44 s on one H100.", "PBEsol relaxation and search for lower states of the perfect supercell, in the DFT code (160 atoms): 114 s on 8 vCPUs (AMD EPYC).", "PBEsol relaxation and search for lower states, in the DFT code (159 atoms): 162 s on 8 vCPUs (AMD EPYC 9755).", "PBEsol saddle search and search for lower states, in the DFT code (159 atoms): 180 s on 8 vCPUs (AMD EPYC 9755)."]}